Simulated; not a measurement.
{"step": "a step that breaks Si191–Si195 and H245–H246 and forms N141–Si195, Si191–H246, Si195–H246 and Si212–H245, which the search gave in place of the N vacancy + H₂ → 2 H on its cations, in a cell of charge +1", "site": "a vacancy of N", "place": "4.3 Å into the amorphous Si₂N₂O from interface 1, Si(001) under Si₂N₂O", "stack": "Si₂N₂O on Si(001)", "model": "The clean cell has 244 atoms and is 11.5 × 11.5 Å in the plane. It repeats 18 Å of Si and 10 Å of amorphous Si₂N₂O, with no vacuum. In the plane the Si has r²SCAN's lattice constant (a = 5.444 Å). The film is one small, fully bonded network of about 2.9 g/cm³, which stands in for the glass. The channel's atoms with one, two and three bonds to O or N number 2, 6 and 1 at interface 1, and 2, 6 and 1 at interface 2. The cell is one of 48 networks that were annealed by switching bonds under a model of springs, with eight H atoms on chosen sorts of site. The learned potential PET-MAD relaxed the lowest, and r²SCAN chose among eight for a low energy, a clean gap, a small field in the channel and a usual density. The first choice broke bonds as it aged, and this is a later one. The cell was aged until 47 anneals and pushes with PET-MAD proposed nothing that r²SCAN put 0.01 eV lower. r²SCAN then relaxed its atoms and its period. A real interface has many local structures, and this is only one.", "method": "Plane-wave PAW DFT in our DFT code, with waves that fade out about a cutoff of 510 eV and end at 561, the one k-point (¼, ¼, ¼) and 0.01 eV of Gaussian smearing. A model of springs sketched routes for this step, with its possible partners and the sides from which they meet. PET-MAD and another learned potential followed those, and proposed 3 routes. The meta-GGA r²SCAN took a single point at each one's top, and relaxed the ends of each, with all atoms free in a fixed lattice. It ran a climbing-image nudged elastic band of five inner images on 1 of them. The screened hybrid HSE06 then relaxed that route's ends and band again. The values in the double range-separated hybrid HISS are single points on HSE06's structures. A charge's periodic images are removed by this study's own solution of Komsa and Pasquarello's model for layered dielectrics. A band edge is the bulk's in the same functional, lined up by the potential in its layer. Every functional's start, top and end were solved with a search for lower electronic states. This is one step at one site of one model, and another mechanism can be lower. The energies have no vibrations, tunnelling or temperature.", "known_errors": "Against 10 measured activation energies of H₂'s reaction with dangling bonds and of the H's loss, with zero-point terms, HSE06 was 0.35 eV off on average (16% of their size). That missed our marks, but beat predicting no change between like cases. The others' mean misses were: HISS 0.36 eV (17%), r²SCAN 0.39 eV (18%). At the Si and Ge of a channel, its barriers counted from H₂ in the gas were on average 0.33 eV too low (21%), and its energies to free an H atom 0.48 eV too high (18%). Some of the measured barriers count from H₂ dissolved in the oxide, which could move that first error by 0.1 eV (6%) either way. Those are all in Si, SiGe, SiC or SiO₂, and no other material's, passivant's or step's energy was checked. In 162 cases drawn at random, a wider search from another seed found a top over 0.1 eV lower in r²SCAN for 11, by up to 1.05 eV (65% of its barrier). In 124 cases, VASP's r²SCAN barrier on the same structures differed by 0.01 eV on average (0.9%).", "notes": ["The path was begun for the named step, so a more direct one between these ends can be much lower.", "In HSE06 the step between the relaxed ends differs from its name, as Si191–Si195 also breaks, N141–Si195 also forms, Si195–H246 also forms and Si195–H245 is parted at both ends.", "In HSE06 and r²SCAN the start's H₂ is stretched, so it is bound to the site and not free.", "In r²SCAN the step between the relaxed ends differs from its name, as Si191–Si195 also breaks, Si195–H246 also forms and Si195–H245 is parted at both ends.", "The two paths differ in whether N141–Si195 changes, so some of the functionals' spread may come from that."], "conventions": "The reaction energy is the end's less the start's. Each is this route's own local minimum, with the reactants or the products side by side, and their lowest form can lie well under it. Atoms keep their numbers in the clean stack, but for added ones and the site's own H, which follow those, and z runs across the layers. Each near atom is given in one periodic image, so a bond may cross the cell's edge. An IAO charge is an atom's charge in our DFT code's intrinsic atomic orbitals. This thin cell's gap is wider than the bulk's, so it can hold a carrier on atoms that it would leave in a thick layer.", "bonds_in_HSE06": {"broken": ["Si191–Si195", "H245–H246"], "formed": ["N141–Si195", "Si191–H246", "Si195–H246", "Si212–H245"]}, "barrier_eV": {"HSE06": 0.1, "HISS": 0.14, "r²SCAN": 0.03}, "reverse_barrier_eV": {"HSE06": 1.07, "HISS": 1.23, "r²SCAN": 1.01}, "reaction_energy_eV": {"HSE06": -0.98, "HISS": -1.09, "r²SCAN": -0.98}, "agreement_of_the_functionals": {"spread_of_the_barrier": "0.11 eV, or 110% of HSE06's barrier", "all_give_the_reaction_energy_one_sign": true}, "paths": {"HSE06": {"distance_along_it_angstrom": [0.0, 0.44, 0.94, 1.36, 1.84, 2.21, 2.67], "uncorrected_energy_eV": [0.0, 0.04, 0.1, -0.23, -0.78, -0.92, -0.96], "lengths_angstrom": {"N141–Si195": [2.85, 2.83, 2.78, 2.7, 2.54, 2.39, 2.11], "Si191–Si195": [2.35, 2.37, 2.45, 2.58, 2.74, 2.84, 2.98], "Si191–H246": [2.38, 2.14, 1.89, 1.69, 1.56, 1.53, 1.5], "Si195–H245": [3.14, 2.99, 2.78, 2.8, 2.91, 2.95, 3.04], "Si195–H246": [2.46, 2.26, 1.99, 1.74, 1.62, 1.65, 1.78], "Si212–H245": [1.96, 1.86, 1.65, 1.51, 1.47, 1.47, 1.48], "H245–H246": [0.79, 0.79, 0.89, 1.24, 1.66, 1.85, 1.93]}}, "r²SCAN": {"distance_along_it_angstrom": [0.0, 0.42, 0.84, 1.26, 1.72, 2.12, 2.52], "uncorrected_energy_eV": [0.0, 0.02, 0.04, -0.15, -0.71, -0.92, -0.96], "lengths_angstrom": {"Si191–Si195": [2.35, 2.37, 2.42, 2.53, 2.69, 2.81, 2.9], "Si191–H246": [2.39, 2.16, 1.95, 1.74, 1.59, 1.54, 1.52], "Si195–H245": [3.15, 3.01, 2.81, 2.78, 2.87, 2.93, 2.96], "Si195–H246": [2.48, 2.27, 2.05, 1.79, 1.61, 1.62, 1.68], "Si212–H245": [1.99, 1.87, 1.69, 1.54, 1.47, 1.47, 1.48], "H245–H246": [0.79, 0.79, 0.85, 1.13, 1.56, 1.81, 1.91]}}}, "hydrogen's_vibrations_in_r²SCAN": {"moving_atoms_with_all_others_held": ["H245", "H246"], "harmonic_modes_per_cm": {"start": [471, 569, 691, 905, 1005, 3555], "top": [330, 629, 908, 1048, 1336, 2748], "end": [784, 943, 1047, 1287, 2091, 2206]}, "note": "The top's unstable mode needs atoms that are held here, so it isn't among these, and the top's zero-point term keeps a mode too many.", "zero_point_energy_to_add_eV": {"barrier": {"H": -0.012, "D": -0.009}, "reverse_barrier": {"H": -0.084, "D": -0.06}, "reaction_energy": {"H": 0.072, "D": 0.051}}}, "rates": {"about": "Estimates as (kT/h) exp(−barrier/kT), with any zero-point term above, and with no entropy or tunnelling. They are for atoms that already lie as at that end, so the supply of a reactant isn't in them. A barrier under 0.15 eV has none, nor has a path with no top between its ends, or an end that is held or that lies over a dip. The isotope ratio is from the harmonic partition functions of the modes above. An error of 0.1 eV is a factor of 18 at 125 °C, and of 6 at 400 °C.", "reverse at 125 °C": {"log10_per_second": {"HSE06": 0.4, "HISS": -1.6, "r²SCAN": 1.2}, "spread_in_decades": 2.8, "rate_over_that_with_D_for_every_moving_H": 1.6}, "reverse at 400 °C": {"log10_per_second": {"HSE06": 5.8, "HISS": 4.6, "r²SCAN": 6.2}, "spread_in_decades": 1.6, "rate_over_that_with_D_for_every_moving_H": 1.2}}, "electrons_in_HSE06": {"gap of Si, eV": 1.13, "start": {"iao_charges": {"H245": 0.11, "H246": 0.02, "Si191": 1.06, "Si195": 1.11, "Si212": 1.45}}, "top": {"iao_charges": {"H245": -0.04, "H246": 0.07, "Si191": 1.14, "Si195": 1.18, "Si212": 1.4}}, "end": {"iao_charges": {"H245": -0.2, "H246": -0.21, "Si191": 1.36, "Si195": 1.46, "Si212": 1.27}}}, "ends_in_HSE06": {"start": [{"atom": "H245", "bonds_angstrom": {"H246": 0.791}}, {"atom": "H246", "bonds_angstrom": {"H245": 0.791}}, {"atom": "Si191", "bonds_angstrom": {"N166": 1.707, "N155": 1.749, "N140": 1.755, "Si195": 2.352}, "bond_angles_degrees": [89.1, 91.9, 98.7, 115.1, 116.2, 143.2]}, {"atom": "Si195", "bonds_angstrom": {"N158": 1.727, "N121": 1.73, "N151": 1.741, "Si191": 2.352}, "bond_angles_degrees": [81.2, 101.5, 109.1, 113.7, 120.7, 131.8]}, {"atom": "Si212", "bonds_angstrom": {"N143": 1.658, "N162": 1.675, "N125": 1.738}, "bond_angles_degrees": [109.8, 120.8, 123.9]}], "end": [{"atom": "H245", "bonds_angstrom": {"Si212": 1.476}}, {"atom": "H246", "bonds_angstrom": {"Si191": 1.498, "Si195": 1.783}, "bond_angles_degrees": [130.5]}, {"atom": "Si191", "bonds_angstrom": {"H246": 1.498, "N166": 1.681, "N155": 1.705, "N140": 1.714}, "bond_angles_degrees": [92.5, 94.8, 112.5, 112.6, 121.1, 121.4]}, {"atom": "Si195", "bonds_angstrom": {"N121": 1.686, "N158": 1.705, "N151": 1.706, "H246": 1.783, "N141": 2.111}}, {"atom": "Si212", "bonds_angstrom": {"H245": 1.476, "N143": 1.713, "N162": 1.716, "N125": 1.795}, "bond_angles_degrees": [101.5, 104.6, 106.8, 108.1, 116.5, 117.8]}]}, "near_atoms_in_HSE06_angstrom": {"start": {"H246": [-0.39, -0.08, 0.54], "H245": [-0.81, -0.73, 0.71], "Si191": [0.23, -0.83, -1.62], "Si212": [0.93, -0.81, 1.62], "Si195": [0.26, 1.49, -1.24], "N125": [2.28, -0.21, 0.72], "N151": [-0.31, 2.45, 0.1], "N140": [0.27, -2.39, -0.82], "N155": [-1.48, -1.04, -1.89], "N162": [0.29, 0.06, 2.9], "Si211": [-1.46, -2.48, -0.94], "N158": [-0.83, 1.45, -2.58], "N143": [0.59, -2.43, 1.82], "N129": [-2.02, -2.21, 0.76], "N121": [1.87, 2.08, -1.43], "Si206": [2.97, 0.93, -0.69], "N160": [-1.98, 1.52, 2.04], "N166": [1.24, -1.4, -2.88], "Si192": [-1.44, 0.39, 3.24], "Si216": [-1.8, 0.07, -3.14], "Si209": [-1.05, -3.02, 1.95], "O231": [3.35, -0.09, -1.91], "Si185": [1.26, -3.02, -2.06], "Si202": [-3.15, -1.46, 1.76], "Si204": [3.56, -0.58, 1.82], "Si186": [-0.47, 4.06, -0.48], "Si215": [-1.3, 3.02, -3.12], "N141": [-0.37, 4.11, -2.16]}, "top, those over 0.1 Å from the start": {"H246": [0.0, 0.0, 0.0], "H245": [-0.43, -0.31, 0.71]}, "end, those over 0.1 Å from the start": {"H246": [0.65, 0.28, -1.02], "H245": [-0.34, -0.31, 0.54], "Si191": [0.21, -0.99, -1.68], "Si212": [0.75, -0.7, 1.45], "Si195": [0.24, 1.98, -1.39], "N151": [-0.28, 2.54, 0.13], "N140": [0.26, -2.49, -0.85], "Si185": [1.27, -3.12, -2.07], "Si186": [-0.5, 4.15, -0.41], "N141": [-0.29, 3.89, -2.11]}}, "run_times": ["r²SCAN relaxation in our DFT code (244 atoms): 43 s on 16 vCPUs (AMD EPYC).", "r²SCAN single point with a search for lower states in our DFT code, 2 runs (244 to 245 atoms): 87 to 118 s each on 16 vCPUs (AMD EPYC).", "sketches of the reaction's routes from a model of springs: 7 s on 2 vCPUs (AMD EPYC).", "searches for saddles and their ends with a learned potential, and not DFT (245 atoms): 22 s on one shared H100.", "r²SCAN single point in our DFT code, 3 runs (245 atoms): 67 to 81 s each on 16 vCPUs (AMD EPYC, Intel Xeon).", "r²SCAN relaxation of a reaction's end in our DFT code, 6 runs (245 atoms): 112 to 229 s each on 16 vCPUs (AMD EPYC, Intel Xeon).", "search of the reaction's routes with the learned potential PET-MAD (245 atoms): 1,121 s on 16 vCPUs (AMD EPYC).", "r²SCAN elastic band in our DFT code (245 atoms): 1,348 s on 16 vCPUs (Intel Xeon).", "r²SCAN single point with a search for lower states in our DFT code, 2 runs (245 atoms): 11 s each on one H100.", "HSE06 relaxation in our DFT code (244 atoms): 251 s on 16 vCPUs (AMD EPYC).", "HSE06 single point with a search for lower states in our DFT code (244 atoms): 364 s on 32 vCPUs (AMD EPYC).", "HSE06 relaxation of a reaction's end in our DFT code, 2 runs (245 atoms): 14 to 16 s each on one H100.", "HSE06 elastic band in our DFT code (245 atoms): 85 s on one H100.", "HSE06 single point with a search for lower states in our DFT code, 3 runs (245 atoms): 29 to 35 s each on one H100.", "HISS single point with a search for lower states in our DFT code, 3 runs (245 atoms): 44 to 45 s each on one H100.", "HISS single point with a search for lower states in our DFT code (244 atoms): 365 s on 32 vCPUs (AMD EPYC).", "r²SCAN displacements of hydrogen in our DFT code, 3 runs (245 atoms): 297 to 453 s each on 16 vCPUs (AMD EPYC, Intel Xeon)."]}